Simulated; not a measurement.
{"formula": "K2Np3TiO12", "space_group": "R-3m", "property": "magnetic ground state among collinear orders", "method": {"name": "r²SCAN", "program": "dft", "known_error": "On compounds of Ce, Yb and the actinides in our tests, it told rightly whether a magnet has a net moment or is an antiferromagnet in 29 of 41, and gave moments to 30 of 43 that have no magnetic order."}, "notes": ["The moments are spins alone, and a site's is that within a sphere whose radius is about 0.4 of its atom's shortest bond.", "A label such as O1 counts that element's sites, in the structure's order.", "The values with spin–orbit coupling rest on a further run, with no atom moved and the spins started along c. All the others leave it out. A small change in an actinide's spin doesn't show that the coupling matters little.", "A partly filled 5f shell has several states in r²SCAN, and a calculation can end in one that is up to 0.1 eV per atom above the lowest, with another gap and another ranking of the magnetic orders.", "The moments on neptunium are the spins alone, without the orbital moment, which opposes the spin and is usually as large or larger. The real moments on neptunium, and their order, may be quite different, or they may vanish.", "r²SCAN puts the filled 5f levels of neptunium too high and the empty ones too low, so the real gap may be much wider than r²SCAN's, as it was by 1.5 to 2 eV in our tests of three dioxides.", "With spin–orbit coupling a gap in r²SCAN is usually too narrow, so it needn't be nearer the real one than the gap without."], "caution": "Some of these results are doubtful; see the notes after them.", "structure": {"cell": {"a": 7.77, "c": 17.703}, "sites": [["K", "6c", 0, 0, 0.3532], ["Np", "9d", 0.5, 0, 0.5], ["Ti", "3a", 0, 0, 0], ["O", "18h", 0.1207, 0.8793, 0.9392], ["O", "18h", 0.1274, 0.8726, 0.197]], "relaxed_in": "r²SCAN", "starting_structure": "a calculated one from the Alexandria database"}, "values": {"magnetic_order": "antiferromagnetic", "kind_of_order_is_decided_in_this_method": false, "net_moment_μB_per_formula_unit": 0.0, "site_moments_μB": {"Np": [0.98, -0.98], "O1": [0.04, -0.04], "O2": [0.06, -0.06, 0.0]}, "with_spin_orbit": {"sizes_of_spin_moments_μB": {"Np": 0.91}}, "without_it_on_the_same_k_points": {"sizes_of_spin_moments_μB": {"Np": 0.98}}, "list_of_orders": [{"order": "the ground state's order (spins opposed in 2/3 of the Np–Np pairs at 3.88 Å, 1/3 at 6.31 Å and 2/3 at 6.73 Å)", "energy_meV_per_magnetic_atom": -6.7}, {"order": "spins opposed in 2/3 of the Np–Np pairs at 3.88 Å, 1/3 at 6.31 Å and 1/3 at 6.73 Å", "energy_meV_per_magnetic_atom": -6.4}, {"order": "spins opposed in 2/3 of the Np–Np pairs at 3.88 Å, 2/3 at 6.31 Å and 1/3 at 6.73 Å", "energy_meV_per_magnetic_atom": -6.3}, {"order": "spins opposed in 2/3 of the Np–Np pairs at 3.88 Å, 2/3 at 6.31 Å and 2/3 at 6.73 Å", "energy_meV_per_magnetic_atom": -6.2}, {"order": "parallel spins", "energy_meV_per_magnetic_atom": 0}]}, "ground_state": {"method": "r²SCAN", "program": "dft", "energy_above_hull_meV_per_atom": 71}, "notes_on_the_results": {"notes": ["By their coarse meshes of k-points, the list's energies can be several meV off.", "The magnetic order is undecided, since the lowest states are too close to rank with confidence. One of them has a net moment of 1.0 μB per formula unit, and the values are for another. Spins are opposed in 2/3 of the Np–Np pairs at 3.88 Å.", "This is the lowest state found from seven collinear starts. The list's distances and energies, per Np, are from rougher runs with fewer k-points, on the structure relaxed from parallel spins. With the full k-points, and relaxed only where that promised a gain, this state lies 6.7 meV per Np below parallel spins. Relaxing this order promised next to no gain, so its structure is the one to which the parallel start relaxed. The list leaves out further states, from −0.7 up.", "The ground state's band edges weren't searched for again with spin–orbit coupling, so its gap with that may be too wide."]}}